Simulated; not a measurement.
{"material": "amorphous Hf₆₃Ta₃₇ oxide", "family": "amorphous high-κ oxides", "design": {"base": "Ta", "second": "Hf", "second_percent": 63, "third": null, "third_percent": 0, "fourth": null, "fourth_percent": 0, "nitrogen": 0}, "nominal_atomic_percent": {"Hf": 19.78, "O": 68.6, "Ta": 11.62}, "method": "One cell of this glass, which learned potentials quenched from the melt and DFT then relaxed. One cell's values scatter about the glass's. Springs kept the hot anions from pairing. So fast a quench leaves more disorder than a real glass has, and the composition may really crystallise or unmix. VASP then calculated the cells in r²SCAN+rVV10 at one k-point, without spin. A cell counts as relaxed if no force is over 0.15 eV/Å. A learned potential proposes how the ions follow a strain or a field, and directions in which it slides are pinned. That can leave one cell's modulus a fifth too high. The moduli are Voigt's averages, an upper bound. Neighbours are counted within 1.32 times the cation's usual distance to its three nearest anions, and their means are over the cations. The mean bond length averages each kind of bond's median. The formation energy is from the elements' crystals and molecules, whose runs had their own cutoff and k-meshes, with no correction. The electrons' responses are plain r²SCAN's. The spectrum is of independent electrons on a finer mesh, with the empty bands raised by HSE06's shift. Tauc's line is fitted where α is 30,000 to 200,000 per cm, and no gap is given where it ends well below the cells' lowest transitions. The index is at 633 nm, from ε∞ in a finite field, with that spectrum's dispersion.", "check_against_measurements": {"summary": "Against measurements on dense films and bulk glasses of oxides and oxynitrides, this method's mean error, and its root-mean-square error in a change, were: density 1% low and 5% (45 cases); Young's modulus 18% low and 21% (29 cases); index 1% high and 3% (34 cases); dielectric constant κ 3% low and 37% (76 cases); Tauc gap 13% low and 23% (31 cases, and 1 with no value). Over amorphous materials of all sorts, they were 1% high and 2% for 50 bond lengths, and 1% high and 13% for 53 coordination numbers. No formation energy or thermal conductivity was compared.", "properties": {"density": {"bar": "met", "least_change_taken_as_resolved": "12%"}, "Young's modulus": {"bar": "missed, with an error in a change of 21% (23% among films), against a bar of 11% and 64% for predicting no change", "least_change_taken_as_resolved": "26%"}, "refractive index": {"bar": "missed, with an error in a change of 4.1% among films, against a bar of 3.5% and 19% for predicting no change", "least_change_taken_as_resolved": "7%"}, "dielectric constant κ": {"bar": "missed, with an error in a change of 37% (45% among films), against a bar of 15% and 90% for predicting no change", "least_change_taken_as_resolved": "57%"}, "Tauc gap": {"bar": "missed, with an error in a change of 23%, against a bar of 9% and 39% for predicting no change", "least_change_taken_as_resolved": "26%"}, "mean bond length": {"bar": "missed, with an error in a change of 2.7% among films, against a bar of 2% and 22% for predicting no change", "least_change_taken_as_resolved": "4%"}, "mean coordination number": {"bar": "missed, with an error in a change of 13% (15% among films), against a bar of 10% and 69% for predicting no change", "least_change_taken_as_resolved": "17%"}}}, "atoms_in_the_cell": {"Hf": 20, "O": 70, "Ta": 12}, "density_g_per_cm3": 8.905, "youngs_modulus_gpa": 138.034, "mean_coordination": 6.25, "mean_bond_length_angstrom": 2.067, "formation_energy_ev_per_atom": -3.439, "bulk_modulus_gpa": 114.435, "shear_modulus_gpa": 53.132, "failures": [], "structure_from_the_learned_potential": {"cubic_cell_side_angstrom": 10.903, "positions_angstrom": {"Hf": [[8.694, 3.679, 1.882], [10.589, 2.641, 9.933], [0.186, 8.226, 1.107], [3.518, 9.434, 6.945], [2.568, 3.679, 9.56], [5.901, 5.189, 4.633], [2.857, 6.786, 3.282], [0.466, 6.859, 5.601], [5.247, 0.991, 1.337], [8.842, 8.756, 9.486], [1.734, 1.498, 1.665], [9.848, 5.458, 8.222], [3.292, 0.476, 9.459], [5.265, 3.393, 7.593], [4.204, 1.85, 4.445], [6.446, 10.81, 8.825], [1.035, 8.304, 8.725], [3.405, 6.175, 6.886], [8.877, 3.579, 4.989], [6.332, 6.859, 8.233]], "O": [[6.648, 2.207, 8.786], [7.194, 0.457, 1.676], [4.075, 9.363, 9.915], [1.59, 1.848, 9.49], [7.085, 3.966, 5.722], [10.758, 2.861, 5.636], [10.459, 7.562, 10.032], [3.769, 5.832, 4.88], [3.121, 10.271, 5.229], [6.361, 4.759, 8.992], [4.635, 7.811, 7.27], [7.859, 0.086, 7.468], [1.108, 6.524, 1.694], [6.896, 9.515, 3.646], [6.594, 7.916, 1.264], [6.853, 8.813, 8.925], [6.821, 7.09, 3.819], [1.525, 8.092, 4.24], [2.278, 0.768, 3.483], [8.925, 3.86, 9.213], [8.318, 6.714, 8.81], [9.237, 7.104, 1.889], [8.284, 2.314, 3.247], [9.66, 7.53, 4.768], [5.488, 5.635, 2.321], [0.203, 10.61, 5.51], [9.606, 5.094, 6.304], [1.683, 8.645, 10.729], [8.128, 10.759, 10.09], [2.888, 4.936, 2.328], [2.112, 10.058, 8.276], [4.263, 8.107, 4.008], [3.915, 4.464, 10.863], [1.626, 3.34, 0.669], [5.137, 6.87, 9.862], [6.061, 3.009, 0.818], [1.364, 3.066, 3.165], [5.332, 0.585, 10.355], [8.641, 1.531, 5.485], [10.099, 1.535, 8.203], [2.709, 2.736, 5.554], [4.657, 10.173, 2.146], [10.096, 4.251, 3.241], [0.573, 4.305, 9.07], [2.05, 7.885, 6.699], [9.519, 9.412, 0.51], [7.268, 7.67, 6.465], [3.783, 7.629, 1.551], [0.843, 9.731, 2.398], [4.671, 10.806, 7.82], [5.107, 2.115, 6.168], [3.988, 2.341, 8.915], [8.612, 2.297, 0.236], [1.529, 5.226, 6.384], [1.134, 5.547, 4.01], [3.516, 4.504, 7.966], [7.714, 4.872, 3.318], [3.866, 2.29, 2.175], [2.535, 6.91, 9.051], [7.684, 5.024, 0.629], [5.435, 5.471, 6.734], [10.773, 7.098, 7.527], [10.316, 4.229, 0.759], [4.967, 3.645, 3.821], [8.542, 10.064, 5.283], [5.916, 1.008, 3.774], [9.283, 10.843, 2.79], [10.767, 1.191, 0.722], [3.031, 0.591, 0.535], [10.064, 9.603, 8.134]], "Ta": [[7.545, 6.436, 1.958], [9.579, 0.336, 6.891], [1.443, 10.098, 4.22], [7.982, 8.278, 4.94], [8.951, 0.315, 0.908], [7.207, 3.485, 10.036], [3.62, 7.731, 10.499], [1.312, 3.762, 5.057], [0.805, 4.625, 2.054], [4.525, 4.148, 1.7], [7.801, 0.497, 3.894], [5.412, 8.623, 2.67]]}}, "structure_relaxed_by_dft": {"cubic_cell_side_angstrom": 10.856, "positions_angstrom": {"Hf": [[8.633, 3.667, 1.884], [10.575, 2.654, 9.92], [0.196, 8.187, 1.086], [3.518, 9.399, 6.887], [2.594, 3.673, 9.501], [5.845, 5.177, 4.617], [2.847, 6.727, 3.259], [0.456, 6.84, 5.558], [5.209, 0.979, 1.35], [8.805, 8.707, 9.452], [1.727, 1.478, 1.65], [9.84, 5.451, 8.216], [3.297, 0.496, 9.402], [5.299, 3.379, 7.506], [4.156, 1.803, 4.419], [6.419, 10.747, 8.783], [1.02, 8.309, 8.651], [3.378, 6.153, 6.875], [8.806, 3.569, 4.995], [6.316, 6.825, 8.207]], "O": [[6.654, 2.184, 8.707], [7.162, 0.427, 1.673], [4.082, 9.332, 9.872], [1.605, 1.843, 9.43], [7.004, 3.922, 5.75], [10.686, 2.812, 5.627], [10.428, 7.505, 9.985], [3.727, 5.766, 4.863], [3.142, 10.246, 5.163], [6.339, 4.736, 8.945], [4.624, 7.788, 7.241], [7.852, 0.041, 7.44], [1.12, 6.496, 1.679], [6.843, 9.48, 3.658], [6.567, 7.9, 1.251], [6.82, 8.76, 8.9], [6.789, 7.066, 3.809], [1.526, 8.056, 4.188], [2.261, 0.792, 3.475], [8.899, 3.855, 9.186], [8.293, 6.682, 8.798], [9.213, 7.054, 1.865], [8.226, 2.315, 3.25], [9.62, 7.491, 4.703], [5.428, 5.646, 2.36], [0.218, 10.556, 5.502], [9.554, 5.062, 6.293], [1.68, 8.625, 10.649], [8.106, 10.705, 10.035], [2.858, 4.881, 2.325], [2.123, 10.034, 8.219], [4.248, 8.037, 4.023], [3.895, 4.472, 10.828], [1.586, 3.315, 0.64], [5.116, 6.833, 9.827], [6.033, 2.995, 0.834], [1.333, 3.042, 3.151], [5.342, 0.589, 10.318], [8.564, 1.533, 5.483], [10.049, 1.548, 8.195], [2.685, 2.717, 5.538], [4.594, 10.128, 2.172], [10.038, 4.237, 3.237], [0.598, 4.312, 9.04], [2.033, 7.879, 6.652], [9.465, 9.34, 0.524], [7.26, 7.638, 6.462], [3.757, 7.599, 1.548], [0.873, 9.732, 2.343], [4.659, 10.762, 7.774], [5.061, 2.054, 6.134], [4.025, 2.345, 8.887], [8.555, 2.281, 0.247], [1.499, 5.215, 6.377], [1.121, 5.52, 3.994], [3.52, 4.461, 7.893], [7.668, 4.85, 3.334], [3.813, 2.287, 2.16], [2.525, 6.869, 8.98], [7.623, 5.009, 0.634], [5.409, 5.474, 6.701], [10.705, 7.097, 7.467], [10.243, 4.202, 0.743], [4.952, 3.614, 3.798], [8.528, 10.031, 5.254], [5.868, 1.015, 3.713], [9.267, 10.802, 2.792], [10.725, 1.181, 0.7], [3.047, 0.59, 0.53], [10.067, 9.574, 8.13]], "Ta": [[7.505, 6.418, 1.957], [9.562, 0.361, 6.859], [1.446, 10.057, 4.183], [7.95, 8.253, 4.923], [8.912, 0.305, 0.893], [7.181, 3.449, 9.985], [3.594, 7.7, 10.441], [1.284, 3.74, 5.054], [0.782, 4.596, 2.048], [4.514, 4.118, 1.713], [7.767, 0.494, 3.872], [5.369, 8.575, 2.668]]}}, "run_times": ["melt and quench on the learned potential PET-MAD-S 1.6 (with VASP's single points, to correct its pressure), 3 runs (102 atoms): 7,140 to 12,522 s each on 4 vCPUs (AMD EPYC).", "r²SCAN+rVV10 relaxation in VASP, 6 runs (102 atoms): 361 to 688 s each on 16 vCPUs (AMD EPYC, Intel Xeon).", "r²SCAN response to a field in VASP, 4 runs (102 atoms): 1,152 to 4,706 s each on 16 vCPUs (AMD EPYC, Intel Xeon).", "r²SCAN+rVV10 force constants in VASP, 4 runs (102 atoms): 491 to 785 s each on 16 vCPUs (AMD EPYC, Intel Xeon).", "r²SCAN+rVV10 elastic constants in VASP, 6 runs (102 atoms): 1,075 to 1,514 s each on 16 vCPUs (AMD EPYC, Intel Xeon).", "HSE06 levels in VASP, 4 runs (102 atoms): 180 to 518 s each on 16 vCPUs (AMD EPYC, Intel Xeon).", "r²SCAN optical spectrum in VASP, 4 runs (102 atoms): 458 to 1,130 s each on 16 vCPUs (AMD EPYC, Intel Xeon).", "melt and quench on the learned potential PET-MAD-S 1.6, 3 runs (102 atoms): 5,418 to 5,987 s each on 4 vCPUs (Intel Xeon)."]}